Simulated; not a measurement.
{"formula": "Ca8NiAu2", "space_group": "C2/m", "property": "optical response and colour of a metal", "method": {"name": "r²SCAN", "program": "dft", "known_error": "In our tests on 21 metals, its reflectance near 633 nm missed the measured one by 4 percentage points in the median, but by 19 to 28 in copper, TiN and AuAl₂, and in an earlier test by 38 in VN."}, "notes": ["The spectrum is that of independent particles, without local fields or spin–orbit coupling. The free electrons' damping isn't calculated, but taken as 0.1 eV. The transitions between bands are smeared by 0.1 eV, and their lifetimes, which would smooth peaks and dips, are left out.", "A reflectance is a flat surface's at normal incidence, and the colour is that of its mirror reflection in daylight. They and ε are means over polarisations. The film is free-standing and has that mean ε, and the sunlight is AM1.5G. The sphere is far smaller than the wavelength, and a value for a range is a mean over photon energy.", "The lowest plasmon is taken as the first energy at which ε₁ rises through zero with an ε₂ under 2, or under 5 if that zero is sharp. The strongest peak of energy loss can lie far higher."], "structure": {"cell": {"a": 12.554, "b": 9.087, "c": 6.796, "beta": 107.73}, "sites": [["Ca", "4i", 0.1309, 0, 0.7469], ["Ca", "4i", 0.4203, 0, 0.2192], ["Ca", "8j", 0.145, 0.2013, 0.2481], ["Ni", "2a", 0, 0, 0], ["Au", "4i", 0.3204, 0, 0.5678]], "relaxed_in": "r²SCAN", "starting_structure": "a guess, made by putting other elements into a known structure and scaling its cell"}, "values": {"unscreened_plasma_energy_of_free_electrons_eV": 2.54, "least_unscreened_plasma_energy_over_polarisations_eV": 2.16, "polarisation_of_plasmon_and_onset": "in the direction in which the crystal conducts best", "lowest_plasmon_eV": 4.11, "interband_onset_eV": null, "width_of_clear_window_above_plasmon_eV": 0.0, "reflectance_percent": {"450 nm": 62, "550 nm": 65, "633 nm": 66, "650 nm": 66}, "permittivity_at_633_nm": {"ε1": -8.7, "ε2": 9.1}, "interband_ε2": {"0.5 eV": 69, "0.75 eV": 43, "1 eV": 28, "1.25 eV": 21, "1.5 eV": 15, "2 eV": 8.6, "3 eV": 2.8, "5 eV": 2.8}, "plasmonic_quality_−ε1/ε2_at_633_nm": 0.96, "colour_CIELAB": {"L*": 85, "a*": -1, "b*": 2, "C*": 2}, "sunlight_absorbed_by_an_opaque_piece_percent": 33, "daylight_through_a_10_nm_film_percent": 47, "width_of_hyperbolic_range_eV": 0.0, "absorption_of_a_small_sphere_in_water_um2_per_um3": {"400 to 700 nm": 51, "700 to 1350 nm": 6.5}, "mean_interband_ε2_from_800_to_2500_nm": 32}, "ground_state": {"method": "r²SCAN", "program": "dft", "energy_above_hull_meV_per_atom": 52, "magnetic_order": "none"}, "notes_on_the_results": {"notes": ["The free electrons' plasma energy is 2.54 eV (2.8 at 46° from a, 2.6 at 29° from c and 2.2 along b). The plasmon is given for light polarised in the direction in which the crystal conducts best. With the transitions between bands, the lowest plasmon lies at 4.11 eV, where that polarisation's ε₁ rises through zero and ε₂, with the free electrons' part, is 1.2.", "Up to 8 eV, the mean ε₂ of the transitions between bands has a local peak of 3.4 at 5.8 eV. For light polarised in the direction in which the crystal conducts best, the ε₂ of the transitions between bands is already over 1 at 0.3 eV, the lowest energy that is looked at, so no onset is given. It is over 1 at the plasmon, so no clear window, in which it would stay under 1, opens there.", "At 633 nm, depending on the polarisation, the reflectance runs from 64 to 70%, a contrast of 6 points.", "Between 0.5 and 5 eV, a small sphere of it in water absorbs with its most prominent peak at 3.27 eV, where its cross-section for each volume is 134 μm² per μm³ and ε is −2.7 + 1.9i for the polarisation that absorbs most. The sphere's plasmon needs ε₁ near −3.5 and a small ε₂.", "From 5.70 eV to 5.98 eV, ε₁ is negative for one polarisation and positive for another, and that is the widest of several such stretches. But to count as hyperbolic it has to be larger in size than ε₂ in both, and no such range is 0.05 eV wide. Within that stretch it comes nearest at 5.85 eV, where ε is −0.31 + 3.2i along b and 0.33 + 3.7i nearly perpendicular to the bc plane."]}, "run_times": {"this_property": ["r²SCAN single point with independent-particle optics (11 atoms, 175 k-points, 214 bands, k·p interpolation between the k-points): 75 s on 16 vCPUs (AMD EPYC)."]}}